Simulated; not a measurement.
{"formula": "Li2TaNbO6", "space_group": "P4mm", "property": "surface energy and band edges", "of": {"face": "(0 0 1)", "terminations": ["half a plane of Li, with 4 O at 0.75 Å beneath it as cut", "half a plane of Li, with 2 O at 1.18 Å beneath it as cut"]}, "method": {"name": "r²SCAN on a slab", "program": "dft"}, "notes": ["The cut leaves half of one plane on each side, and a face that ends in a whole plane can have very different values.", "The cut breaks 13.1 Li–O (2.09 Å), 3.3 Nb–O (2.29 Å) and 3.3 Ta–O (2.26 Å) bonds per nm², for the two new faces together.", "The slab's two sides differ, so its energy and stress are their means, and any pair of numbers is in the order of the terminations.", "The slab is bare and stoichiometric. A learned potential (PET-OMat) chose its cut.", "The values leave out spin–orbit coupling.", "The remaining notes are on the crystal's structure and ground state.", "The gap in r²SCAN is typically 20 to 30% too narrow, by our tests."], "caution": "Some of these results are doubtful; see the notes after them.", "structure": {"cell": {"a": 5.526, "c": 4.07}, "sites": [["Li", "2c", 0.5, 0, 0], ["Ta", "1a", 0, 0, 0.2643], ["Nb", "1b", 0.5, 0.5, 0.2705], ["O", "1a", 0, 0, 0.7101], ["O", "1b", 0.5, 0.5, 0.7084], ["O", "4d", 0.25, 0.25, 0.1854]], "relaxed_in": "r²SCAN", "starting_structure": "a calculated one from the Alexandria database", "slab": {"atoms": 100, "thickness_A": 20.4, "surface_cell": {"a": 5.53, "b": 11.05, "gamma": 90.0}}}, "values": {"mean_surface_energy_J_per_m2": null, "ionisation_energy_eV": null, "electron_affinity_eV": null}, "ground_state": {"method": "r²SCAN", "program": "dft", "energy_above_hull_meV_per_atom": 91, "magnetic_order": "none"}, "notes_on_the_results": {"notes": ["As cut, the slab seems to have an electric field inside, from a polar cut or from charge that passes between its sides, and it wasn't relaxed. Another termination of this face needn't have one. Such a field tilts a slab's levels, and makes its energy depend on its thickness. So its figures are unreliable, and none is given as a value."], "on_the_method": {"known_error": "None applies, since it gives no value."}}, "run_times": {"this_property": ["The learned potential PET-OMat, first guess at the structure, which DFT may not use (10 atoms): 7 s on 4 vCPUs (AMD EPYC).", "The learned potential PET-OMat, screening and relaxations of candidate slabs (at most 128 atoms, 12 faces): 10 min on 16 vCPUs (AMD EPYC).", "r²SCAN single point, 3 runs: from 21 s (20 atoms, 800 k-points) to 2.2 min (100 atoms, 50 k-points, cell with vacuum) on 16 vCPUs (AMD EPYC), summing to 3.3 min.", "r²SCAN single point (20 atoms, 48 k-points): 15 s on 4 vCPUs (AMD EPYC).", "r²SCAN single point with band energies, 2 runs (10 atoms, bands at 1 k-point): 5 s (54 k-points) and 7 s (64 k-points) on 4 vCPUs (AMD EPYC).", "HSE06 single point with band energies (10 atoms, 64 k-points, bands at 2 k-points): 12 s on 16 vCPUs (AMD EPYC).", "Together these used 3.6 vCPU-hours."]}}